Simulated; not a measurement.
{"material": "A free film of rock salt (Fm-3m) MgO with (110) faces, 10 layers of cations thick, at -2% biaxial strain, bare", "series": ["A free film of rock salt (Fm-3m) MgO with (110) faces, 10 layers of cations thick, bare. What changes is the strain."], "method": "Plane-wave PAW DFT in VASP 6.6.1, with static nuclei and a 600 eV cutoff, on a neutral periodic film of Mg10O10 with 14 Å of vacuum and a dipole correction. It was cut from the crystal's r²SCAN+rVV10 structure (indexed on a cell of 4.187, 4.187 and 4.187 Å at 90.0°, 90.0° and 90.0°), with a face of 2.901 × 4.103 Å at 90.0°. Energies are on a 5×2 k-mesh that is shifted off Γ. Levels are on a 6×4 one with Γ, which can miss a band's edge, and so are HSE06's energies, as differences from r²SCAN+rVV10's. One-shot HSE06 is HSE06's energy and levels on r²SCAN+rVV10's orbitals, without self-consistency. There is no vibrational energy, substrate or electrode. The learned potential PET-MAD, with an electrostatic term of ours, relaxed 124 arrangements of a face on 1 cut between the layers of cations, with the inside held, and then 10 whole films. With its steps, r²SCAN+rVV10 relaxed 1 structure. No larger cell was searched, and no other phase unless the film fell into it. Every atom was free, with no symmetry. The other functionals' values are single points on that structure and on its crystal's. By our own marks, a film keeps its phase if at most a twentieth of its middle layers' bonds break, as few are new, and as vectors they lie within 0.35 Å of the crystal's on average. A bond that moves by over 1.2 Å counts as broken.", "known_errors": ["r²SCAN+rVV10's bare surface energies, as means over Wulff shapes, against 17 measured on oxides, nearly all by calorimetry on powders: 28% off on average (our mark is 25%), and 7 are too large in size; the changes between them are 79% off (mark 50%), and 37 of 49 go the right way. This missed our marks. The measurements disagree too: monoclinic ZrO2 has 3.45 J/m² by its heat of solution (Radha et al., 2009), and 1.93 by that of adsorbing water (Drazin and Castro, 2015).", "r²SCAN+rVV10's shifts of the outer atoms, against 18 from diffraction on TiO2, Al2O3, MgO and ZnO: 64% off on average (our mark is 40%), and 12 are too large in size; 16 of 18 have the right sign. This missed our marks.", "The crystals' ionisation energies in HSE06, one-shot or self-consistent, against 9 from photoemission on oxides and GaN: 7% off on average (our mark is 10%), and 3 are too large in size; the changes between them are 71% off (mark 50%), and 24 of 27 go the right way. This missed our marks.", "A search with twice the effort, from another seed, found a lower form, by over 0.02 J/m², in 0 of 40 bare films that keep their phase. The largest gain was 0.00 J/m², or 0% of their mean surface energy.", "The records give the forms so found, but a film with no such start may have missed as much.", "In PBEsol, Quantum ESPRESSO's energies for each area differ from VASP's by 1.1% on average, in 82 of our bare films.", "On average over the 12 of our bare MgO films that had both, one-shot HSE06 differs from self-consistent HSE06 by 0.3% in the energy for each area, +0.18 eV (+3.1%) in the ionisation energy and +0.05 eV (+1.3%) in the gap."], "thickness_at_the_crystal's_density_nm": 1.49, "r²SCAN+rVV10_phase": "Of the 36 bonds that its middle has as cut, it has broken 0, and it has made 0 new. As vectors they lie 0.02 Å from the crystal's. The coordination there is 6.0. So it keeps its phase.", "energies": {"about": "The film's energy over that of its crystal under the same strain, for the area of its two faces, so it's their mean.", "surface_energy_J_per_m2": {"r²SCAN+rVV10": 2.759, "r²SCAN": 2.567, "PBEsol": 2.404, "LDA": 2.602, "one-shot HSE06": 2.453, "HSE06": 2.447, "spread_as_percent_of_the_main_value": 13}, "the_compound's_usual_phase": "rock salt (Fm-3m)", "the_film's_energy_over_that_phase's_crystal_meV_per_cation": {"r²SCAN+rVV10": 430.0, "r²SCAN": 405.1, "PBEsol": 386.6, "LDA": 394.3, "one-shot HSE06": 390.0, "HSE06": 388.9}, "its_own_crystal's_part_of_that_meV_per_cation": {"r²SCAN+rVV10": 19.9, "r²SCAN": 23.7, "PBEsol": 29.4, "LDA": 7.7, "one-shot HSE06": 25.4, "HSE06": 25.3}}, "r²SCAN+rVV10_stress": {"about": "The film's stress beyond its crystal's, as the mean of its two faces. It's positive where a face would shrink, and x is along the cell's first axis.", "surface_stress_N_per_m": {"xx": -4.3, "yy": 7.51, "xy": 0.0}, "the_crystal's_own_GPa": {"xx": -9.33, "yy": -8.59, "xy": 0.0}}, "levels_eV": {"the_top's_vacuum_over_the_bottom's": {"r²SCAN+rVV10": 0.0, "r²SCAN": 0.0, "PBEsol": 0.0, "LDA": 0.0, "HSE06": 0.0}, "about_the_edges": "Against the vacuum beside each face. The film's own edges are its last filled and first empty levels, wherever in the film they lie. The crystal's edges are those of the bulk, placed by the mean potential at the middle layers' cations, so they leave out surface states and confinement.", "the_film's_own_edges": {"r²SCAN+rVV10": {"top": {"ionisation_energy": 4.74, "electron_affinity": 2.12}, "bottom": {"ionisation_energy": 4.74, "electron_affinity": 2.12}, "gap": 2.63}, "one-shot HSE06": {"top": {"ionisation_energy": 5.58, "electron_affinity": 2.02}, "bottom": {"ionisation_energy": 5.58, "electron_affinity": 2.02}, "gap": 3.56}, "HSE06": {"top": {"ionisation_energy": 5.38, "electron_affinity": 1.87}, "bottom": {"ionisation_energy": 5.38, "electron_affinity": 1.87}, "gap": 3.51}}, "the_crystal's_edges": {"r²SCAN+rVV10": {"top": {"ionisation_energy": 5.66, "electron_affinity": -0.29}, "bottom": {"ionisation_energy": 5.66, "electron_affinity": -0.29}, "gap": 5.95}, "one-shot HSE06": {"top": {"ionisation_energy": 6.44, "electron_affinity": -0.37}, "bottom": {"ionisation_energy": 6.44, "electron_affinity": -0.37}, "gap": 6.82}, "HSE06": {"top": {"ionisation_energy": 6.23, "electron_affinity": -0.63}, "bottom": {"ionisation_energy": 6.22, "electron_affinity": -0.63}, "gap": 6.85}}, "a_triplet's_energy_over_this_state_in_r²SCAN+rVV10": "about 3.9. "}, "r²SCAN+rVV10_structure": {"about": "Coordinations are Hoppe's effective ones, with their weighted bond lengths. An anion's charge is Bader's, with its hydrogens'. A face's anions are those down to 1.2 Å under its outer layer of cations.", "space_group_within_0.05_A": "Pmmn", "its_cut_leaves_two_like_faces": true, "the_crystal": {"coordination": 6.0, "bond_A": 2.071, "bader_charge_e": 1.66, "anions": ["1 O on 6 cations at 2.07 Å, -1.66 e"]}, "layers_of_cations_from_the_top": {"coordination": [4.0, 5.9, 6.0, 6.0, 6.0, 6.0, 6.0, 6.0, 5.9, 4.0], "bond_A": [2.022, 2.059, 2.072, 2.071, 2.071, 2.071, 2.071, 2.072, 2.059, 2.022], "bader_charge_e": [1.65, 1.66, 1.66, 1.66, 1.66, 1.66, 1.66, 1.66, 1.66, 1.65]}, "spacings_between_them_A": [1.316, 1.575, 1.464, 1.506, 1.485, 1.506, 1.464, 1.575, 1.316], "their_changes_from_the_crystal's_percent": [-11.9, 5.5, -1.9, 0.9, -0.5, 0.9, -1.9, 5.5, -11.9], "each_face's_anions_and_any_foreign_ones_inside": {"top": ["1 O on 4 cations at 2.04 Å, -1.64 e"], "bottom": ["1 O on 4 cations at 2.04 Å, -1.64 e"]}, "cell_A": [[2.901, 0.0, 0.0], [0.0, 4.103, 0.0], [0.0, 0.0, 27.4]], "fractional_positions": {"O": "0.9992 0.5001 0.7441; 0.4992 0.0001 0.6910; 0.9992 0.5001 0.6362; 0.4991 0.0001 0.5818; 0.9991 0.5001 0.5273; 0.4991 0.0001 0.4727; 0.9991 0.5001 0.4183; 0.4992 0.0001 0.3638; 0.9993 0.5001 0.3090; 0.4993 0.0001 0.2559", "Mg": "0.9992 0.0001 0.7410; 0.4992 0.5001 0.6930; 0.9992 0.0001 0.6355; 0.4992 0.5001 0.5821; 0.9990 0.0001 0.5271; 0.4990 0.5001 0.4729; 0.9992 0.0001 0.4179; 0.4992 0.5001 0.3645; 0.9993 0.0001 0.3070; 0.4993 0.5001 0.2590"}}, "run_times": ["a crystal's r²SCAN+rVV10 relaxation in VASP, with steps from PET-MAD, 2 runs (2 atoms): 89 s each on 8 vCPUs (AMD EPYC).", "a search of the faces with the learned potential PET-MAD, 2 runs (20 atoms): 52 to 74 s each on 16 vCPUs (AMD EPYC).", "a film's r²SCAN+rVV10 relaxation in VASP, with steps from PET-MAD (20 atoms): 340 s on 16 vCPUs (AMD EPYC).", "a film's single points in VASP, in r²SCAN+rVV10, r²SCAN, PBEsol and the LDA, with Bader's charges by critic2 (20 atoms): 237 s on 16 vCPUs (Intel Xeon).", "a film's r²SCAN+rVV10 single point in VASP, as a triplet (20 atoms): 381 s on 16 vCPUs (Intel Xeon).", "a film's one-shot HSE06 single point in VASP, after one in r²SCAN+rVV10 (20 atoms): 244 s on 16 vCPUs (AMD EPYC).", "a film's HSE06 single point in VASP, after one in r²SCAN+rVV10 (20 atoms): 563 s on 32 vCPUs (Intel Xeon).", "a crystal's single points in VASP, in r²SCAN+rVV10, r²SCAN, PBEsol and the LDA, with Bader's charges by critic2, 3 runs (2 atoms): 75 to 153 s each on 8 vCPUs (AMD EPYC, Intel Xeon).", "a crystal's one-shot HSE06 single point in VASP, after one in r²SCAN+rVV10, 3 runs (2 atoms): 71 to 112 s each on 8 vCPUs (AMD EPYC, Intel Xeon).", "a crystal's HSE06 single point in VASP, after one in r²SCAN+rVV10, 3 runs (2 atoms): 366 to 437 s each on 16 vCPUs (AMD EPYC, Intel Xeon)."]}